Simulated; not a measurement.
{"formula": "GeSeS", "space_group": "Pmm2", "property": "Seebeck coefficient against doping and temperature", "of": {"carriers": "electrons"}, "method": {"name": "Boltzmann equation at a constant relaxation time, on HSE06's bands with spin–orbit coupling, as our own script fitted them to its levels and r²SCAN's", "program": "The DFT code and BoltzTraP2 26.3.1", "known_error": "In our tests on 16 doped crystals with gaps under 1 eV in r²SCAN, it missed 66 measured coefficients by 20 μV/K in the median, and nine in ten by under 70."}, "notes": ["BoltzTraP2 interpolated the bands from 655 k-points that symmetry leaves distinct, and misses further points near the edges by about 1 meV.", "Each mass is that of one parabolic band with as many electrons and the same conductivity or Seebeck coefficient. Those are of the electrons alone, and count the undoped crystal's own among them.", "The values without an axis are for grains of all orientations side by side.", "While one sign of carrier conducts, the coefficient depends on how the relaxation time changes with energy, and not on its length. The second set of values has scattering in proportion to the density of states, which in doped crystals missed measurements by more, nearly always falling short, and sometimes had the wrong sign.", "Doping only moves the Fermi level in the static crystal's bands, which is crude at 10²¹ per cm³. Phonon drag and polarons are left out, and whether the crystal can be so doped or so heated isn't calculated."], "caution": "Some of these results are doubtful; see the notes after them.", "values": {"net_doping_per_cm3": [1e+18, 1e+19, 1e+20, 1e+21], "seebeck_coefficient_microvolt_per_K": {"300 K": [-351, -174, -73, -30], "600 K": [-476, -286, -143, -60], "900 K": [-506, -368, -201, -88]}, "seebeck_coefficient_with_scattering_by_density_of_states_microvolt_per_K": {"300 K": [-286, -111, -7, -11], "600 K": [-381, -192, -47, -21], "900 K": [-434, -254, -91, -31]}, "seebeck_coefficient_by_axis_microvolt_per_K": {"a": {"300 K": [-349, -171, -66, -29], "600 K": [-466, -276, -131, -58], "900 K": [-446, -353, -188, -87]}, "b": {"300 K": [-358, -183, -79, -32], "600 K": [-491, -302, -156, -65], "900 K": [-551, -387, -217, -95]}, "c": {"300 K": [-349, -172, -78, -29], "600 K": [-478, -289, -149, -57], "900 K": [-560, -373, -206, -83]}}, "conductivity_over_relaxation_time_1e18_per_ohm_m_s": {"300 K": [0.099, 0.98, 9.0, 65], "600 K": [0.094, 0.93, 8.5, 64], "900 K": [0.096, 0.85, 7.9, 63]}, "conductivity_over_relaxation_time_by_axis_1e18_per_ohm_m_s": {"a": {"300 K": [0.14, 1.4, 12, 70], "600 K": [0.13, 1.3, 11, 69], "900 K": [0.13, 1.1, 9.8, 68]}, "b": {"300 K": [0.066, 0.67, 7.1, 63], "600 K": [0.068, 0.69, 6.9, 62], "900 K": [0.075, 0.68, 6.7, 61]}, "c": {"300 K": [0.088, 0.86, 8.0, 62], "600 K": [0.083, 0.82, 7.7, 60], "900 K": [0.084, 0.77, 7.3, 58]}}, "undoped_seebeck_coefficient_microvolt_per_K": {"600 K": -313, "900 K": -216}, "undoped_seebeck_coefficient_with_scattering_by_density_of_states_microvolt_per_K": {"600 K": -729, "900 K": -474}, "undoped_seebeck_coefficient_by_axis_microvolt_per_K": {"a": {"600 K": -23, "900 K": 32}, "b": {"600 K": -546, "900 K": -435}, "c": {"600 K": -885, "900 K": -661}}, "undoped_conductivity_over_relaxation_time_1e18_per_ohm_m_s": {"600 K": 0.0011, "900 K": 0.038}, "undoped_conductivity_over_relaxation_time_by_axis_1e18_per_ohm_m_s": {"a": {"600 K": 0.0019, "900 K": 0.065}, "b": {"600 K": 0.00068, "900 K": 0.025}, "c": {"600 K": 0.00068, "900 K": 0.024}}, "undoped_carriers_of_each_sign_per_cm3": {"600 K": 8100000000000000.0, "900 K": 3.1e+17}, "fermi_level_above_the_conduction_band_bottom_eV": {"300 K": [-0.04, 0.04, 0.19, 0.49], "600 K": [-0.14, -0.01, 0.17, 0.48], "900 K": [-0.27, -0.09, 0.12, 0.47]}, "conductivity_mass_in_electron_masses": {"300 K": [0.29, 0.29, 0.31, 0.44], "600 K": [0.3, 0.3, 0.33, 0.44], "900 K": [0.33, 0.33, 0.36, 0.45]}, "seebeck_mass_in_electron_masses": {"300 K": [0.33, 0.35, 0.54, 1.0], "600 K": [0.44, 0.46, 0.61, 1.0], "900 K": [0.57, 0.59, 0.7, 1.0]}, "highest_power_factor_over_relaxation_time_1e10_W_per_m_K2_s": {"300 K": 6.7, "600 K": 24, "900 K": 49}, "doping_at_that_power_factor_per_cm3": {"300 K": 3e+20, "600 K": 5e+20, "900 K": 1e+21}, "seebeck_coefficient_at_that_power_factor_microvolt_per_K": {"300 K": -51, "600 K": -82, "900 K": -88}, "with_a_coefficient_of_at_least_100_microvolt_per_K": {"highest_power_factor_over_relaxation_time_1e10_W_per_m_K2_s": {"300 K": 3.9, "600 K": 23, "900 K": 48}, "doping_at_that_power_factor_per_cm3": {"300 K": 4e+19, "600 K": 3e+20, "900 K": 7e+20}, "seebeck_coefficient_at_that_power_factor_microvolt_per_K": {"300 K": -101, "600 K": -101, "900 K": -101}}, "gap_of_these_bands_eV": 0.92}, "structure": {"cell": {"a": 3.516, "b": 3.622, "c": 5.722}, "sites": [["Ge", "1a", 0, 0, 0], ["Se", "1b", 0, 0.5, 0.265], ["S", "1c", 0.5, 0, 0.7539]], "relaxed_in": "r²SCAN+rVV10", "starting_structure": "a calculated one from the Alexandria database"}, "ground_state": {"method": "r²SCAN+rVV10", "program": "dft", "energy_above_hull_meV_per_atom": 50, "magnetic_order": "none"}, "notes_on_the_results": {"notes": ["The bands are r²SCAN's, corrected by a fit to HSE06's own levels at 88 k-points. Near the edges the fit misses a point that is left out of it by about 1 meV, on average.", "The bands have a gap of 0.92 eV, against a gap of 0.31 eV in r²SCAN with spin–orbit coupling.", "Within 0.3 eV of their bottom, the conduction bands have minima at the zone-boundary point k = (0, 0.5, 0.5) (one valley), at Γ (one valley, 0.08 eV higher), at the zone-boundary point k = (0.5, 0.5, 0) (one valley, 0.20 eV higher) and at the zone-boundary point k = (0.5, 0, 0.5) (one valley, 0.25 eV higher). Here k is in the reciprocal axes of the conventional cell. Valleys with a barrier of under 15 meV between them count as one.", "The undoped crystal's own electrons and holes change the coefficient by 10 μV/K or more up to 10¹⁸ per cm³ at 900 K, and the second set's often at heavier doping and lower temperature too. Those values hang on the gap, and on giving electrons and holes the same relaxation time.", "The undoped values hang on the gap, and the coefficient above all on the assumption that electrons and holes have the same relaxation time. At 600 K they hold only for a perfect crystal, since a real one's defects can outnumber so few carriers. At 300 K the gap is too wide for the sums to give them.", "The highest power factor is sought among the dopings of 10¹⁷ to 10²¹ per cm³ that give the coefficient the carriers' own sign, and leave the Fermi level within 0.5 eV of the gap. At 900 K it is still rising at one of those limits. At 300, 600 and 900 K its coefficient is under 100 μV/K in size, so the carriers' own conduction of heat would leave a poor thermoelectric.", "The remaining notes are on the crystal's structure and ground state.", "The crystal's relaxation began in space group P1 with 3 atoms in the primitive cell, and ended within 0.03 Å of the higher symmetry of space group Pmm2.", "In r²SCAN+rVV10, a gap as narrow as this crystal's is often half the real one, or less."]}, "run_times": {"this_property": ["r²SCAN single point, 2 runs (3 atoms): 6 s (120 k-points) and 9 s (480 k-points) on 4 vCPUs (AMD EPYC).", "r²SCAN single point with band energies, 2 runs (3 atoms, 288 k-points): 9 s (bands at 27 k-points) and 15 s (bands at 481 k-points) on 4 vCPUs (AMD EPYC).", "r²SCAN+SOC single point with band energies, 3 runs (3 atoms, 240 k-points): from 6 s (bands at 155 k-points) to 18 s (bands at 270 k-points) on 16 vCPUs, summing to 38 s.", "r²SCAN+SOC single point with band energies, 2 runs (3 atoms, 240 k-points): 21 s (bands at 40 k-points) and 26 s (bands at 5 k-points) on 4 vCPUs (Intel Xeon).", "Gaussian-process model of a hybrid's correction to the bands, 3 runs: 2 s each on 4 vCPUs (AMD EPYC), summing to 6 s.", "HSE06+SOC single point with band energies, 2 runs (3 atoms, 108 k-points, light settings): 48 s (bands at 20 k-points) and 55 s (bands at 28 k-points) on 16 vCPUs (Intel Xeon).", "BoltzTraP2, band interpolation and Boltzmann transport (3 atoms, 8 bands, 655 irreducible k-points): 12 s on 4 vCPUs (AMD EPYC).", "BoltzTraP2, band interpolation and search for valleys (3 atoms, 8 bands, 655 irreducible k-points): 10 s on 4 vCPUs (AMD EPYC).", "Together these used 45 vCPU-minutes."]}}